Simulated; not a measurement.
{"formula": "Ca2PtIn3", "space_group": "P6_3/mmc", "property": "electric field gradients and quadrupole couplings", "method": {"name": "r²SCAN", "program": "dft", "known_error": "These runs use's own PAW data, which differ from the ground state's."}, "notes": ["The gradients are for atoms at rest. Vzz is the tensor's principal value of largest size. A coupling is the size of eQVzz/h, for the isotope's tabulated quadrupole moment Q (Stone, IAEA, INDC(NDS)-0833, 2021).", "Spin–orbit coupling is left out, which can move the gradients at and beside Pt and In. In our tests it moved some heavy elements' by next to nothing, and Bi's in Bi₂Se₃ by over half.", "We haven't compared a gradient at Pt with measurement, so the known error doesn't cover it."], "caution": "Some of these results are doubtful; see the notes after them.", "values": {"sites": {"Ca": {"Vzz_1e21_V_per_m2": 0.81, "asymmetry": 0.0, "isotope": "43Ca", "quadrupole_coupling_size_MHz": 0.802, "highest_NQR_line_MHz": 0.172}, "Pt": {"Vzz_1e21_V_per_m2": -0.33, "asymmetry": 0.0, "Vzz_axis": "along c"}, "In": {"Vzz_1e21_V_per_m2": -9.71, "asymmetry": 0.24, "isotope": "115In", "quadrupole_coupling_size_MHz": 181, "highest_NQR_line_MHz": 30.1}}}, "structure": {"cell": {"a": 5.964, "c": 9.144}, "sites": [["Ca", "4f", "1/3", "2/3", 0.0559], ["Pt", "2a", 0, 0, 0], ["In", "6h", 0.8344, 0.6688, 0.25]], "relaxed_in": "r²SCAN", "starting_structure": "a calculated one from the Alexandria database"}, "ground_state": {"method": "r²SCAN", "program": "dft", "energy_above_hull_meV_per_atom": 79, "magnetic_order": "none"}, "notes_on_the_results": {"notes": ["At Pt, a coarser mesh of k-points changes the gradient by 7%.", "By Löwdin's projections in the DFT code, Pt's d orbitals hold 9.06 electrons, and dxy + dx²−y² − (dxz + dyz)/2 − dz² is +0.10, with z along the axis of Vzz. These counts move charge from anions to cations, so they compare only between sites with like neighbours, and to about 0.03 electron. A positive imbalance makes Vzz more positive, but uneven p orbitals, which aren't counted, often outweigh it.", "The gradient at Pt is what is left of large parts that cancel.", "At Ca and In, a coarser mesh of k-points may change the gradient by up to a quarter, or by 0.04 × 10²¹ V/m² where it is small."]}, "run_times": {"this_property": ["r²SCAN single point with electric field gradients (12 atoms, 847 k-points): 26 s on 4 vCPUs (Intel Xeon).", "r²SCAN single point with electric field gradients on a coarser k-mesh as a check (12 atoms, 486 k-points): 30 s on 4 vCPUs (Intel Xeon).", "r²SCAN single point (12 atoms, 486 k-points): 36 s on 4 vCPUs (AMD EPYC).", "Together these used 6.1 vCPU-minutes."]}}